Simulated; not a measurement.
{"material": "amorphous SiO₂/largely crystalline HfO₂ with an oxide layer of Pm, at 3.6×10¹⁴ cations/cm²", "family": "thinner and thicker dipole layers between amorphous silica and largely crystalline hafnia", "design": {"dopant": "Pm", "codopant": null, "share": 50, "cations": 4}, "added_cations_1e14_per_cm2": {"Pm": 3.63}, "method": "Learned potentials made this structure. NEP89 quenched the two films, and PET-MAD relaxed them, and then, with every mass set to 25 u, melted the middle of the stack at 5000 K, held it at 3200 K for 4.5 ps, cooled it to 1400 K in 9 ps and then to 100 K, and relaxed it. r²SCAN in our DFT code at 500 eV (PAW, Γ point, dipole correction) then relaxed it for up to 12 steps, towards 0.12 eV/Å. Atoms tagged 0 stayed where the potentials put them, and those tagged 2 moved as one body. The undoped stacks' and crystalline oxides' values were calculated beforehand in our DFT code, with the same PAW files. A threshold shift is the vacuum step of a blank, which is the same stack with a layer of HfO₂, less this stack's. The learned potential is poor for open 4f shells, so it melted La in place of Pm, and only the DFT relaxation tells the two apart. There Pm is trivalent, with its 4f electrons held in the core, so their levels are left out of the gap. The blank's layer has as many cations as this one. What HSE06 adds to the blank is taken from a blank with eight. No cell was tested for whether bonds still join the silica to the hafnia.", "check_against_measurements": "At this dose the method failed its check. With La, Al and Y, mean shifts from the blank were 0.165 V off, where predicting no shift gives 0.166, though the three came out in the measured order. From the stack with no layer, which wasn't the check's zero, they were 0.05 V off. The measured values were interpolated or scaled from other doses, and the other elements and quantities are unchecked at this one. No measured shift was compared for Pm.", "limits": "There is no silicon channel, gate metal or fixed charge, and the layer was put at the interface by hand. The potentials have no explicit long-range electrostatics. PET-MAD's energies favour large dipoles more than r²SCAN's do, so it probably exaggerates differences between layers. The slab's free faces can set its gap. The melt's height is fixed by an assumed volume for each oxide, which the added thickness mostly repeats.", "note": "This is one small glass. Its step scatters from glass to glass by 0.6 to 1.2 V, depending on the layer, so only the mean of many is a prediction. A state's shares are as our DFT code divides it among the atoms, and another division would give other shares.", "caution": "Some of these results are doubtful; see the notes after them.", "zero_of_the_shifts": "The blank only adds HfO₂ to HfO₂, which should shift nothing, yet its vacuum step lies 0.21 ± 0.05 V from that of the stack with no layer, for an unknown cause. So the zero of these shifts is unsure by about that much, and those from the blank were mostly more negative than the measured ones.", "threshold_shift_of_all_cells_V": {"mean": -0.421, "standard_error": 0.082, "cells": 128, "mean_from_the_stack_with_no_layer": -0.207}, "r2SCAN": {"vacuum_step_hafnia_less_silica_eV": -0.101, "slab_gap_eV": 4.079, "highest_filled_state_shares": {"Si": 0.04, "O": 0.94, "Hf": 0.0, "Pm": 0.02}, "lowest_empty_state_shares": {"Si": 0.01, "O": 0.45, "Hf": 0.54, "Pm": 0.01}, "threshold_shift_V": -0.398, "largest_force_left_eV_per_angstrom": 0.085, "dopants": {"Pm": {"effective_coordination_number": 5.85, "oxygen_bond_angstrom": 2.391, "share_of_its_oxygens_on_Si": 0.73, "share_of_its_oxygens_on_Hf": 0.59}}, "Si_O_Si_bridges": 39, "oxygens_on_one_Si": 18, "O_O_bonds": 0}, "structure_from_the_learned_potentials": {"cell_angstrom": [10.5, 10.5, 29.0], "elements": "Si O O Si Si Si Si O O Si Si O Si O O O O O O Si O O Si O O O O Si O Si O Si O O O O O O Si O O O Si O Si O Si Si O Si O Si Si O O Si O O O O O O O Si O Si O O O O O O O O O O Hf O O O O O O Hf Hf O Hf Hf Hf Hf O Hf O O Hf Hf Hf O O O O O O Hf Hf O O O O O O O Hf O O Hf O O O O O Hf O Hf O O O O O O O Hf O Hf O Hf Hf O O O Hf O Hf Hf O O Pm Pm O O Pm Pm O O", "tags": "1110011111001010100011011001101010001010101110000111001010011011011101011112112112111111121112112111212211211121221112212111221212211211211122111111111111", "positions_angstrom": [[2.309, 1.934, 11.567], [4.381, 5.538, 15.966], [2.562, 0.529, 12.343], [3.596, 3.694, 6.665], [5.059, 10.08, 8.485], [9.058, 3.278, 11.815], [3.46, 5.834, 11.564], [9.001, 1.627, 11.675], [0.922, 1.547, 10.832], [7.066, 9.816, 15.888], [6.963, 6.134, 8.252], [6.933, 4.547, 8.543], [10.189, 0.588, 11.147], [4.485, 0.013, 5.274], [7.036, 1.614, 14.101], [4.47, 0.942, 7.789], [2.19, 3.118, 12.618], [0.477, 1.61, 7.932], [4.698, 9.013, 7.337], [1.615, 8.083, 7.124], [4.303, 4.769, 10.668], [10.342, 5.864, 9.388], [4.222, 6.594, 6.618], [2.206, 7.425, 16.629], [7.956, 3.71, 10.751], [10.227, 4.294, 7.274], [6.672, 10.283, 8.651], [4.709, 8.728, 11.218], [3.886, 2.617, 16.714], [5.058, 1.201, 6.271], [9.172, 3.638, 16.233], [3.952, 9.093, 5.873], [9.847, 10.422, 9.716], [4.401, 7.62, 5.337], [2.312, 8.982, 5.914], [0.42, 6.954, 7.051], [3.764, 5.723, 13.173], [8.428, 6.353, 7.55], [4.313, 3.399, 9.768], [5.656, 6.439, 7.36], [10.07, 9.999, 12.308], [4.059, 3.789, 8.212], [3.49, 10.291, 13.449], [3.363, 2.258, 10.393], [7.186, 3.256, 9.436], [4.502, 2.638, 5.821], [7.608, 0.792, 7.752], [0.862, 3.185, 7.749], [8.03, 2.126, 8.624], [7.331, 7.064, 11.264], [6.175, 8.786, 14.985], [0.778, 4.855, 10.262], [9.959, 5.845, 7.79], [2.048, 3.235, 6.649], [6.272, 8.36, 11.367], [10.395, 0.1, 8.186], [7.16, 6.923, 9.643], [1.39, 3.783, 9.176], [3.802, 5.15, 6.016], [4.432, 9.624, 9.897], [4.717, 9.723, 12.521], [8.996, 0.065, 7.323], [8.509, 7.813, 12.145], [4.749, 5.196, 14.383], [0.916, 9.347, 7.925], [1.054, 6.435, 16.093], [5.756, 2.662, 9.863], [3.825, 7.396, 11.206], [6.688, 1.162, 6.436], [10.375, 4.102, 11.37], [2.917, 7.122, 7.533], [7.091, 5.748, 12.087], [2.089, 10.294, 17.204], [1.255, 3.865, 19.261], [9.327, 9.88, 18.97], [6.743, 0.266, 23.726], [8.891, 2.061, 14.957], [8.336, 10.065, 14.865], [8.673, 6.043, 22.085], [1.432, 4.835, 16.039], [0.184, 1.349, 14.653], [9.937, 4.002, 21.344], [8.89, 3.599, 13.396], [5.996, 10.1, 18.749], [9.172, 7.94, 17.745], [1.139, 2.238, 17.116], [2.816, 1.473, 18.06], [7.865, 3.029, 18.063], [0.193, 2.393, 20.482], [5.27, 5.843, 22.595], [10.488, 6.31, 17.378], [5.691, 2.311, 20.611], [6.292, 3.787, 19.186], [3.583, 9.434, 22.553], [5.124, 6.921, 19.318], [10.294, 5.917, 20.725], [7.609, 7.621, 21.379], [6.181, 6.144, 20.846], [0.271, 6.91, 14.76], [3.806, 5.328, 19.007], [6.655, 4.844, 23.569], [1.915, 5.661, 11.087], [0.375, 7.544, 21.849], [5.503, 9.885, 22.535], [2.611, 8.606, 18.162], [0.947, 8.343, 19.18], [7.417, 2.709, 21.636], [9.64, 2.183, 18.795], [3.964, 0.009, 19.263], [10.185, 9.208, 16.643], [1.995, 2.506, 21.47], [7.345, 9.055, 17.346], [2.747, 0.578, 21.298], [6.068, 7.913, 22.705], [9.073, 7.4, 19.834], [6.032, 7.119, 16.192], [3.458, 7.838, 20.102], [6.388, 0.298, 20.918], [4.629, 4.13, 21.572], [2.672, 9.131, 14.131], [3.516, 6.574, 23.097], [2.93, 4.149, 20.518], [6.468, 8.458, 19.835], [10.336, 0.517, 17.65], [8.552, 9.3, 21.997], [9.896, 0.834, 21.44], [5.986, 0.397, 16.517], [8.908, 2.43, 23.675], [6.107, 5.967, 17.856], [1.844, 5.669, 21.063], [4.463, 1.32, 22.122], [0.119, 4.151, 17.605], [9.042, 4.633, 18.774], [8.185, 0.958, 22.556], [8.629, 1.227, 16.791], [10.222, 9.27, 20.707], [8.309, 4.085, 22.77], [3.945, 2.668, 19.36], [1.422, 0.914, 19.522], [6.701, 1.454, 18.871], [2.466, 7.702, 21.853], [1.462, 9.633, 21.601], [5.494, 2.026, 15.27], [4.922, 4.198, 17.726], [4.728, 3.6, 14.235], [4.759, 8.292, 17.74], [8.51, 5.972, 13.957], [7.557, 9.982, 12.682], [3.953, 0.955, 14.471], [8.059, 6.958, 16.2], [2.12, 2.854, 14.814], [0.467, 9.315, 14.378], [6.466, 3.325, 16.552], [6.174, 6.001, 14.462]]}, "structure_after_r2SCAN": {"cell_angstrom": [10.5, 10.5, 29.0], "elements": "Si O O Si Si Si Si O O Si Si O Si O O O O O O Si O O Si O O O O Si O Si O Si O O O O O O Si O O O Si O Si O Si Si O Si O Si Si O O Si O O O O O O O Si O Si O O O O O O O O O O Hf O O O O O O Hf Hf O Hf Hf Hf Hf O Hf O O Hf Hf Hf O O O O O O Hf Hf O O O O O O O Hf O O Hf O O O O O Hf O Hf O O O O O O O Hf O Hf O Hf Hf O O O Hf O Hf Hf O O Pm Pm O O Pm Pm O O", "tags": "1110011111001010100011011001101010001010101110000111001010011011011101011112112112111111121112112111212211211121221112212111221212211211211122111111111111", "positions_angstrom": [[2.269, 1.869, 11.492], [4.334, 5.429, 15.852], [2.572, 0.42, 12.146], [3.596, 3.694, 6.665], [5.059, 10.08, 8.485], [9.036, 3.249, 11.794], [3.425, 5.814, 11.531], [8.973, 1.596, 11.7], [0.858, 1.503, 10.793], [7.11, 9.766, 15.758], [6.963, 6.134, 8.252], [6.933, 4.547, 8.543], [10.127, 0.547, 11.127], [4.485, 0.013, 5.274], [6.989, 1.461, 13.937], [4.47, 0.942, 7.789], [2.149, 3.013, 12.574], [0.477, 1.61, 7.932], [4.698, 9.013, 7.337], [1.615, 8.083, 7.124], [4.258, 4.733, 10.653], [10.323, 5.856, 9.387], [4.222, 6.594, 6.618], [2.175, 7.28, 16.396], [7.945, 3.673, 10.73], [10.227, 4.294, 7.274], [6.672, 10.283, 8.651], [4.699, 8.688, 11.207], [3.838, 2.529, 16.537], [5.058, 1.201, 6.271], [9.136, 3.477, 16.099], [3.952, 9.093, 5.873], [9.801, 10.396, 9.689], [4.401, 7.62, 5.337], [2.312, 8.982, 5.914], [0.42, 6.954, 7.051], [3.721, 5.711, 13.129], [8.428, 6.353, 7.55], [4.288, 3.37, 9.758], [5.656, 6.439, 7.36], [9.959, 9.922, 12.244], [4.059, 3.789, 8.212], [3.389, 10.228, 13.355], [3.313, 2.224, 10.316], [7.164, 3.247, 9.424], [4.502, 2.638, 5.821], [7.608, 0.792, 7.752], [0.862, 3.185, 7.749], [8.03, 2.126, 8.624], [7.312, 7.018, 11.26], [6.265, 8.731, 14.801], [0.754, 4.84, 10.257], [9.959, 5.845, 7.79], [2.048, 3.235, 6.649], [6.264, 8.321, 11.371], [10.395, 0.1, 8.186], [7.157, 6.939, 9.631], [1.39, 3.783, 9.176], [3.802, 5.15, 6.016], [4.447, 9.61, 9.896], [4.688, 9.637, 12.537], [8.996, 0.065, 7.323], [8.471, 7.72, 12.21], [4.716, 5.106, 14.282], [0.916, 9.347, 7.925], [1.014, 6.301, 15.854], [5.737, 2.644, 9.857], [3.814, 7.36, 11.136], [6.688, 1.162, 6.436], [10.353, 4.069, 11.35], [2.917, 7.122, 7.533], [7.056, 5.669, 12.008], [2.075, 10.177, 17.034], [1.236, 3.731, 19.06], [9.327, 9.774, 18.77], [6.7, 0.145, 23.528], [8.881, 1.916, 14.788], [8.389, 9.999, 14.721], [8.63, 5.921, 21.888], [1.376, 4.698, 15.772], [0.191, 1.211, 14.556], [9.894, 3.881, 21.146], [8.845, 3.585, 13.368], [5.967, 10.005, 18.59], [9.204, 7.839, 17.578], [1.131, 2.127, 16.934], [2.793, 1.36, 17.884], [7.829, 2.928, 17.886], [0.154, 2.275, 20.287], [5.227, 5.722, 22.397], [10.473, 6.183, 17.155], [5.644, 2.213, 20.42], [6.263, 3.692, 19.001], [3.54, 9.313, 22.356], [5.078, 6.825, 19.124], [10.239, 5.787, 20.527], [7.566, 7.5, 21.181], [6.116, 6.036, 20.648], [0.194, 6.821, 14.554], [3.781, 5.217, 18.836], [6.612, 4.723, 23.371], [1.872, 5.658, 11.085], [0.332, 7.422, 21.652], [5.46, 9.764, 22.337], [2.559, 8.461, 17.93], [0.87, 8.198, 18.919], [7.374, 2.588, 21.438], [9.616, 2.082, 18.587], [3.937, -0.092, 19.097], [10.182, 9.105, 16.439], [1.952, 2.384, 21.272], [7.35, 8.959, 17.193], [2.704, 0.456, 21.1], [6.025, 7.792, 22.508], [9.027, 7.294, 19.649], [6.039, 7.061, 16.043], [3.394, 7.724, 19.893], [6.345, 0.177, 20.72], [4.586, 4.008, 21.374], [2.517, 9.1, 14.015], [3.473, 6.453, 22.899], [2.885, 4.03, 20.328], [6.419, 8.35, 19.653], [10.326, 0.416, 17.442], [8.508, 9.179, 21.799], [9.852, 0.713, 21.243], [5.959, 0.298, 16.347], [8.864, 2.308, 23.477], [6.094, 5.881, 17.681], [1.8, 5.547, 20.865], [4.42, 1.199, 21.924], [0.091, 4.037, 17.411], [9.044, 4.543, 18.614], [8.142, 0.837, 22.358], [8.564, 1.087, 16.615], [10.178, 9.158, 20.527], [8.266, 3.964, 22.572], [3.912, 2.552, 19.175], [1.38, 0.8, 19.325], [6.684, 1.357, 18.695], [2.423, 7.58, 21.655], [1.418, 9.511, 21.404], [5.453, 1.925, 15.098], [4.89, 4.11, 17.541], [4.687, 3.514, 14.082], [4.724, 8.188, 17.534], [8.451, 5.897, 13.865], [7.501, 9.875, 12.663], [3.817, 0.911, 14.373], [8.06, 6.862, 16.033], [2.107, 2.702, 14.745], [0.34, 9.175, 14.22], [6.423, 3.21, 16.369], [6.153, 5.895, 14.363]]}, "notes_on_the_results": {"known_limit": "Where our DFT code holds a lanthanide's 4f shell in the core, it uses pslibrary's PAW files with an added f projector. That projector was set by agreement with VASP, so a repeat in VASP isn't wholly independent. "}, "run_times": ["melt and quench of 2 cells with the learned potential PET-MAD, 64 runs (154 atoms): 2,827 to 5,290 s each on 4 vCPUs (AMD EPYC).", "r²SCAN relaxation in our DFT code, 128 runs (154 atoms): 116 to 854 s each on 16 vCPUs (AMD EPYC, Intel Xeon).", "HSE06 single point in our DFT code, 4 runs (154 atoms): 492 to 603 s each on 16 vCPUs (AMD EPYC)."]}